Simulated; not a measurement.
{"property": "hyperfine couplings of a paramagnetic defect, as ESR and ENDOR would see them", "host": "bixbyite Y₂O₃", "formula": "Y2O3", "defect": "Co on a site of Y", "symbol": "Co_Y", "charge": -2, "spin_S": "1", "lies_on": "site 2 of Y's 2 kinds (6 O at a mean 2.28 Å in the crystal)", "method": "Every coupling is calculated by DFT, and not measured, in the plane-wave PAW program VASP 6.6.1 (a patched build), with the tensors as in Szász, Hornos, Marsman and Gali (Phys. Rev. B 88, 075202). Each is under its method's name: the screened hybrid HSE06; DD-PBE0, an unscreened hybrid with a share of 1/ε∞ = 0.267 of exact exchange (with ε∞ from r²SCAN in our DFT code); the meta-GGA r²SCAN; or the GGA PBEsol. With less exact exchange a trapped carrier tends to spread further. The cell has 160 sites, on r²SCAN's lattice from our DFT code, with the Γ point alone, a cutoff of 400 eV and the PAW files Co_pv, O and Y_sv. The starting structure and the spin came from an earlier search over sites, shapes and spins, in r²SCAN and HSE06 in our DFT code. HSE06 relaxed it at that spin, aiming at forces under 0.05 eV/Å. Each method was then made self-consistent at that one structure and spin, from HSE06's orbitals. The contact term includes VASP's perturbative term for the core's polarisation at Co and O, which VASP finds with a GGA's potential in every method. It leaves out the frozen core's polarisation at Y. No zero-field splitting is given, since this method can't give one for spins on heavier atoms or on separate anions. The calculation is scalar-relativistic, with no spin–orbit coupling, and so has no g shift and no orbital term. It has no vibrations either. Nuclear spins, moments and abundances are from EasySpin's table, after Stone (IAEA INDC(NDS)-0658 and 0650).", "lab_check": "For transition-metal guests' own nuclei, the method missed its check against 28 measured couplings: HSE06's median error in a coupling's size was 39%, with 8 within 30%. DD-PBE0's was 39%, r²SCAN's 51% and PBEsol's 48%. Even the 16 d³ and d⁵ ions of V to Fe, which have little orbital moment, were all too small in size in HSE06, by 30 to 57%. The 5 d⁷ and d⁸ ions of Co, Ni and Cu, whose orbital term is left out, were all too large, by 15 to 216%. For nuclei other than transition-metal guests' own, the method passed its check against 73 measured couplings of 45 centres: HSE06's median error in a coupling's size was 7%, with 65 within 30%. DD-PBE0's was 7%, r²SCAN's 10% and PBEsol's 19%. HSE06's median error in 16 measured quadrupole couplings' sizes was 8%, and 58 of 71 centres had the point group of their source's model. Signs weren't checked, and many of the measured values were read from abstracts or from others' tables. Another 8 measured centres have no finished calculation.", "known_error": "In tests in HSE06 on a few centres, the largest coupling of the atom with the most spin changed by up to 7% in a cell twice as large (5 centres, in SiC, AlN, Si₃N₄ and HfO₂), by up to 3% with a higher cutoff and finer grids (9 centres), and by under 1% when relaxed further (10). In the first two of those tests, weaker couplings changed by up to 11% and 6%. All of those were at the Γ point. For five more centres in smaller cells of InGaZnO₄, In₂O₃ and ZnO, three of them at a mean-value point, the higher cutoff and finer grids changed none by over 4%. In narrower gaps the spin reaches further, and the errors are larger: for Se⁺ in Si, in PBEsol, 512 sites on a mesh changed the nearest Si's coupling by about 20%, and a weaker one by over a factor of two. Each PAW file was tested on a few small radicals or free ions, against all-electron X2C in PySCF in the same functional, with the coupling's operator by our own code. Each isotope below has VASP's error in a for the worst test with s-like spin, and for the worst with pure p or d spin, whose a comes from polarisation alone, where there was such a test. Those errors are percentages of the all-electron HSE06 value, and a positive one lies on the side away from zero. With p or d spin, much of r²SCAN's and PBEsol's difference from HSE06 in a is this error in the core's treatment, so b and the atoms' spins compare the functionals more fairly. The field gradients weren't tested in that way. Quadrupole couplings of B, Zn, Ga, Ge and In may be somewhat off. Searching 47 defects again, with three times the random moves, found a state that was over 0.1 eV lower at 5 of their 154 stable charges (3%), all in oxides.", "definitions": "Couplings are for H = S·A·I, with the state's whole spin S, and include the sign of the isotope's magnetic moment. The isotropic part a is the contact term. The axial part b is half of the dipolar principal value of largest size, so an axial tensor has a + 2b along its axis and a − b across it. At g = 2, 28.0 MHz splits a line by 1 mT. Vzz is the electric field gradient's principal value of largest size, and η is |Vxx − Vyy|/|Vzz|. In the methods other than HSE06, b and Vzz are from the principal values whose axes lie nearest to HSE06's. An atom's spin is the net spin, in electrons, of all the space that is nearer to it than to any other atom, so a vacancy's is shared among its neighbours. The parts by angular momentum are those within its PAW sphere, which misses much of a diffuse orbital and can take in some of a neighbour's. Places are in Å from the defect's middle. They and the axes are in the Cartesian frame of the primitive cell below. A small v is a vacancy.", "notes": ["Spin lies in the d shell of Co. Except in high-spin d⁵ and octahedral d³, the missing orbital term can change its couplings by up to a factor of three, or even their sign."], "structure_in_HSE06": {"in_words": "One Co lies 0.87 Å from a 6-fold site of Y, with 3 O at 2.01 to 2.09 Å.", "atoms_as_element_x_y_z_spin": ["Co 0.00 0.00 0.00 2.13", "O -0.50 1.60 1.11 0.01", "O -0.83 -1.24 -1.37 0.01", "O 1.61 -0.76 1.09 0.01", "O -1.10 1.82 -1.92 0.01", "O 2.24 -1.00 -1.95 0.01"]}, "spin_on_all_atoms_by_element": {"HSE06": {"Co": 2.13, "O": -0.02, "Y": -0.11}, "DD-PBE0": {"Co": 2.14, "O": -0.03, "Y": -0.11}, "r²SCAN": {"Co": 2.04, "O": 0.03, "Y": -0.08}, "PBEsol": {"Co": 1.97, "O": 0.1, "Y": -0.07}}, "isotopes": {"⁵⁹Co": {"I": "7/2", "γ/2π_MHz/T": 10.077, "Q_barn": 0.42, "natural_abundance_percent": 100.0, "tests_on_radicals": {"with pure d spin": {"all_electron_a_in_HSE06_MHz": -307, "VASP's_error_percent": {"HSE06": 6, "r²SCAN": 34, "PBEsol": 7}}}}, "¹⁷O": {"I": "5/2", "γ/2π_MHz/T": -5.774, "Q_barn": -0.0256, "natural_abundance_percent": 0.038, "tests_on_radicals": {"with s-like spin": {"all_electron_a_in_HSE06_MHz": -275, "VASP's_error_percent": {"HSE06": 3, "r²SCAN": 15, "PBEsol": 6}}, "with pure p spin": {"all_electron_a_in_HSE06_MHz": -58.8, "VASP's_error_percent": {"HSE06": 5, "r²SCAN": 69, "PBEsol": 19}}, "VASP's_error_in_b_in_HSE06_percent": 2}}, "⁸⁹Y": {"I": "1/2", "γ/2π_MHz/T": -2.095, "natural_abundance_percent": 100.0, "tests_on_radicals": {"with pure d spin": "none", "with s-like spin": {"all_electron_a_in_HSE06_MHz": -782, "VASP's_error_percent": {"HSE06": 3, "r²SCAN": 4, "PBEsol": 3}}, "VASP's_error_in_b_in_HSE06_percent": 8}}}, "about_the_shells": "No symmetry was imposed on the runs. The approximate point group has those of the crystal's operations that keep the nearby atoms within 0.07 Å (0.2 Å in a flexible network, if its bonds match), and the main spins and their couplings within 15%, in HSE06 or on a mesh if one was run. Spins and tensors are averaged over it, since the supercell and its k-point often have less symmetry than the defect. Where they split like nuclei by more than that, the group found is too low. A shell is the nuclei of one element that lie about as far from the defect's middle and whose principal values match within about 5% of the largest, by symmetry or by chance. Its values are their mean, and its place, neighbours and axis are those of one of them. Only the defect's own atoms, those with the most spin and the most strongly coupled are given, and none that lies nearly as close to the defect's image in the next cell. The values are for one frozen structure, whose spin can be gathered on fewer atoms than ESR finds. A real centre that hops or tunnels between like distortions shows their average, and one on another of the host's sites may differ.", "approximate_point_group": "C1", "shells": [{"nucleus": "⁵⁹Co", "count": 1, "role": "the defect's own and the one with the most spin in HSE06", "place_Å": "0.00 0.00 0.00", "neighbours": "3 O at 2.01 to 2.09 Å", "spin_on_each_atom": {"HSE06": 2.129, "DD-PBE0": 2.137, "r²SCAN": 2.045, "PBEsol": 1.972}, "spin_in_its_sphere_in_HSE06": {"s": -0.014, "p": 0.008, "d": 2.198}, "isotropic_a_MHz": {"HSE06": -351, "DD-PBE0": -360, "r²SCAN": -256, "PBEsol": -212}, "core's_part_of_a_in_HSE06_MHz": -282, "axial_b_MHz": {"HSE06": -59.4, "DD-PBE0": -58.8, "r²SCAN": -45.0, "PBEsol": -75.2}, "principal_values_in_HSE06_MHz": [-469, -301, -282], "axis_of_b_in_HSE06": "-0.39 -0.53 0.75", "quadrupole_coupling_eQVzz/h_MHz": {"HSE06": 52.6, "DD-PBE0": 53.1, "r²SCAN": 68.4, "PBEsol": 47.6}, "η_in_HSE06": 0.68}, {"nucleus": "¹⁷O", "count": 1, "place_Å": "1.61 -0.76 1.09", "from_the_nearest_atom_with_the_most_spin_Å": 2.09, "neighbours": "1 Co at 2.09 Å and 3 Y at 2.22 to 2.29 Å", "spin_on_each_atom": {"HSE06": 0.015, "DD-PBE0": 0.013, "r²SCAN": 0.023, "PBEsol": 0.043}, "spin_in_its_sphere_in_HSE06": {"s": 0.002, "p": 0.013}, "isotropic_a_MHz": {"HSE06": -7.25, "DD-PBE0": -6.89, "r²SCAN": -9.86, "PBEsol": -11.0}, "core's_part_of_a_in_HSE06_MHz": 1.1, "axial_b_MHz": {"HSE06": -1.6, "DD-PBE0": -1.54, "r²SCAN": -2.04, "PBEsol": -2.63}, "principal_values_in_HSE06_MHz": [-10.4, -6.59, -4.71], "axis_of_b_in_HSE06": "0.90 -0.24 0.37", "quadrupole_coupling_eQVzz/h_MHz": {"HSE06": -2.06, "DD-PBE0": -2.03, "r²SCAN": -2.16, "PBEsol": -2.49}, "η_in_HSE06": 0.26}, {"nucleus": "¹⁷O", "count": 1, "place_Å": "-1.10 1.82 -1.92", "from_the_nearest_atom_with_the_most_spin_Å": 2.86, "neighbours": "3 Y at 2.16 to 2.23 Å", "spin_on_each_atom": {"HSE06": 0.014, "DD-PBE0": 0.013, "r²SCAN": 0.017, "PBEsol": 0.023}, "spin_in_its_sphere_in_HSE06": {"s": 0.001, "p": 0.012}, "isotropic_a_MHz": {"HSE06": -3.67, "DD-PBE0": -3.6, "r²SCAN": -5.22, "PBEsol": -4.76}, "core's_part_of_a_in_HSE06_MHz": 0.95, "axial_b_MHz": {"HSE06": -1.58, "DD-PBE0": -1.56, "r²SCAN": -1.79, "PBEsol": -2.14}, "principal_values_in_HSE06_MHz": [-6.82, -2.15, -2.04], "axis_of_b_in_HSE06": "0.36 -0.64 0.68", "quadrupole_coupling_eQVzz/h_MHz": {"HSE06": -0.77, "DD-PBE0": -0.78, "r²SCAN": -0.75, "PBEsol": -0.72}, "η_in_HSE06": 0.7}, {"nucleus": "¹⁷O", "count": 1, "place_Å": "-0.50 1.60 1.11", "from_the_nearest_atom_with_the_most_spin_Å": 2.01, "neighbours": "1 Co at 2.01 Å and 3 Y at 2.23 to 2.30 Å", "spin_on_each_atom": {"HSE06": 0.01, "DD-PBE0": 0.008, "r²SCAN": 0.02, "PBEsol": 0.036}, "spin_in_its_sphere_in_HSE06": {"s": 0.001, "p": 0.01}, "isotropic_a_MHz": {"HSE06": -3.73, "DD-PBE0": -3.49, "r²SCAN": -5.19, "PBEsol": -5.28}, "core's_part_of_a_in_HSE06_MHz": 0.93, "axial_b_MHz": {"HSE06": 1.2, "DD-PBE0": 1.17, "r²SCAN": 1.42, "PBEsol": 1.93}, "principal_values_in_HSE06_MHz": [-5.88, -3.98, -1.32], "axis_of_b_in_HSE06": "-0.15 -0.43 0.89", "quadrupole_coupling_eQVzz/h_MHz": {"HSE06": -1.87, "DD-PBE0": -1.86, "r²SCAN": -2.0, "PBEsol": -2.25}, "η_in_HSE06": 0.39}, {"nucleus": "⁸⁹Y", "count": 1, "place_Å": "0.50 -2.18 2.40", "from_the_nearest_atom_with_the_most_spin_Å": 3.28, "neighbours": "6 O at 2.23 to 2.34 Å", "spin_on_each_atom": {"HSE06": -0.038, "DD-PBE0": -0.038, "r²SCAN": -0.029, "PBEsol": -0.029}, "spin_in_its_sphere_in_HSE06": {"s": -0.002, "p": -0.006, "d": -0.021, "f": -0.001}, "isotropic_a_MHz": {"HSE06": 4.92, "DD-PBE0": 4.99, "r²SCAN": 3.0, "PBEsol": 3.94}, "axial_b_MHz": {"HSE06": 0.26, "DD-PBE0": 0.27, "r²SCAN": 0.19, "PBEsol": 0.15}, "principal_values_in_HSE06_MHz": [5.43, 4.68, 4.64], "axis_of_b_in_HSE06": "0.61 -0.57 0.55"}, {"nucleus": "⁸⁹Y", "count": 1, "place_Å": "-2.42 -2.18 -0.15", "from_the_nearest_atom_with_the_most_spin_Å": 3.26, "neighbours": "6 O at 2.21 to 2.36 Å", "spin_on_each_atom": {"HSE06": -0.037, "DD-PBE0": -0.037, "r²SCAN": -0.026, "PBEsol": -0.024}, "spin_in_its_sphere_in_HSE06": {"s": -0.002, "p": -0.008, "d": -0.019, "f": -0.002}, "isotropic_a_MHz": {"HSE06": 3.62, "DD-PBE0": 3.71, "r²SCAN": 1.94, "PBEsol": 2.44}, "axial_b_MHz": {"HSE06": 0.45, "DD-PBE0": 0.47, "r²SCAN": 0.36, "PBEsol": 0.26}, "principal_values_in_HSE06_MHz": [4.53, 3.22, 3.11], "axis_of_b_in_HSE06": "0.46 0.71 0.53"}, {"nucleus": "¹⁷O", "count": 1, "place_Å": "-3.33 -0.85 1.46", "from_the_nearest_atom_with_the_most_spin_Å": 3.74, "neighbours": "4 Y at 2.24 to 2.30 Å", "spin_on_each_atom": {"HSE06": -0.026, "DD-PBE0": -0.026, "r²SCAN": -0.019, "PBEsol": -0.016}, "spin_in_its_sphere_in_HSE06": {"s": -0.001, "p": -0.006}, "isotropic_a_MHz": {"HSE06": 3.23, "DD-PBE0": 3.38, "r²SCAN": 2.77, "PBEsol": 1.7}, "core's_part_of_a_in_HSE06_MHz": -0.53, "axial_b_MHz": {"HSE06": 0.52, "DD-PBE0": 0.56, "r²SCAN": 0.42, "PBEsol": 0.19}, "principal_values_in_HSE06_MHz": [4.26, 2.74, 2.69], "axis_of_b_in_HSE06": "0.95 0.19 -0.26", "quadrupole_coupling_eQVzz/h_MHz": {"HSE06": -0.75, "DD-PBE0": -0.76, "r²SCAN": -0.8, "PBEsol": -0.74}, "η_in_HSE06": 0.87}, {"nucleus": "⁸⁹Y", "count": 1, "place_Å": "-2.07 0.74 2.42", "from_the_nearest_atom_with_the_most_spin_Å": 3.27, "neighbours": "6 O at 2.23 to 2.36 Å", "spin_on_each_atom": {"HSE06": -0.033, "DD-PBE0": -0.034, "r²SCAN": -0.023, "PBEsol": -0.022}, "spin_in_its_sphere_in_HSE06": {"s": -0.001, "p": -0.007, "d": -0.016, "f": -0.002}, "isotropic_a_MHz": {"HSE06": 3.38, "DD-PBE0": 3.46, "r²SCAN": 1.74, "PBEsol": 2.31}, "axial_b_MHz": {"HSE06": 0.41, "DD-PBE0": 0.43, "r²SCAN": 0.32, "PBEsol": 0.21}, "principal_values_in_HSE06_MHz": [4.2, 3.02, 2.91], "axis_of_b_in_HSE06": "-0.50 0.53 0.69"}], "agreement_between_methods": {"about": "Each is against HSE06. The overlap is 1 − Σ|s − s′|/Σ(|s| + |s′|) over all atoms, and is 1 where their spins are the same. The counts and the mean are over the shells above that have a principal value of 5 MHz or more in HSE06, and the mean is of the changes' sizes, in the principal value whose axis lies nearest to that of HSE06's largest. DD-PBE0 has nearly HSE06's share of exact exchange in this host, so their agreement is little test.", "DD-PBE0": {"overlap_of_the_atoms'_spins": 1.0, "shells_with_the_same_sign_of_a": "5 of 5", "same_strongest_shell": true, "mean_change_in_the_largest_principal_value_percent": 3}, "r²SCAN": {"overlap_of_the_atoms'_spins": 0.96, "shells_with_the_same_sign_of_a": "5 of 5", "same_strongest_shell": true, "mean_change_in_the_largest_principal_value_percent": 33}, "PBEsol": {"overlap_of_the_atoms'_spins": 0.93, "shells_with_the_same_sign_of_a": "5 of 5", "same_strongest_shell": true, "mean_change_in_the_largest_principal_value_percent": 38}}, "host_crystal": {"space_group": "Ia-3", "primitive_cell_Å": ["5.3045 5.3045 5.3045", "5.3045 -5.3045 -5.3045", "-5.3045 5.3045 -5.3045"], "supercell_matrix": [[-1, 1, 0], [0, -1, 1], [1, 2, 1]], "nearest_image_Å": 15}, "run_times": ["a rough start in PBEsol or PBEsol+U, an HSE06 relaxation, and the couplings in HSE06 and then in the three other methods, in VASP (160 atoms): 8,164 s on 32 vCPUs (Intel Xeon)."]}